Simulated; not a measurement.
{"formula": "La2Ni4SnGe3", "space_group": "P-4m2", "property": "orbital make-up of the electronic states", "method": {"name": "r²SCAN, with Löwdin's projections of the states", "program": "our DFT code", "known_error": "In our tests on 61 crystals, our DFT code and VASP agreed within 0.05 eV on a centre and 1 point on a share nine times in ten, but another choice of orbitals often changes a share by 10 to 60% of itself, and typically moves a centre by 0.1 eV, or by 0.3 for an early metal's d and 0.7 for a metal's p."}, "notes": ["Our DFT code projects the states on free atoms' orbitals, made orthogonal by Löwdin's method, and our own script averages over energy, so counts and shares are approximate.", "A shell's centre is the mean energy of the middle 80% of its filled states, over all its element's atoms, and its marks are the means around their 10% and 90% points. Its count includes its share of the bonds, so a formally empty shell has one too.", "Energies are from the Fermi level, and states are counted down to −12 eV, or −17 for La 5d, Sn 5s, Sn 5p, Ge 4s and Ge 4p. A shell may have gaps between its marks, so its centre is a mean and needn't be a level. Weight in a distant band can pull a mark far out, and the centre too.", "Densities of states are of both spins, and are converged to about 5%, except beside narrow peaks and in dips. Those at the Fermi level are averaged over about 0.1 eV, so beside a steep edge they take in its tail.", "The rest of the states lies in shells that aren't named, such as most elements' outer s, or in no orbital, as between the atoms. Most metals' empty p shells aren't projected on, so their neighbours' counts and shares take in part of that weight.", "The d shell of La is wide enough to take in part of the neighbours' states, so its weight in the filled states and at the Fermi level can be too high.", "The f shell of La is empty in the free atom, so its count is mixed in from other states, and its weight in the filled states and at the Fermi level depends much on the projection.", "These states are calculated without spin–orbit coupling, which would split Sn 5p."], "values": {"filled_shells": {"La 5d": {"electrons_per_atom": 2.3, "centre_eV": -2.73, "lower_mark_eV": -8.1, "upper_mark_eV": -0.3}, "La 4f": {"electrons_per_atom": 0.2, "centre_eV": -1.82, "lower_mark_eV": -4.9, "upper_mark_eV": -0.3}, "Ni 3d": {"electrons_per_atom": 8.9, "centre_eV": -1.9, "lower_mark_eV": -3.2, "upper_mark_eV": -0.8}, "Sn 5s": {"electrons_per_atom": 1.3, "centre_eV": -7.88, "lower_mark_eV": -10.6, "upper_mark_eV": -3.3}, "Sn 5p": {"electrons_per_atom": 2.8, "centre_eV": -3.49, "lower_mark_eV": -8.6, "upper_mark_eV": -0.7}, "Ge 4s": {"electrons_per_atom": 1.4, "centre_eV": -8.86, "lower_mark_eV": -10.3, "upper_mark_eV": -4.7}, "Ge 4p": {"electrons_per_atom": 3.1, "centre_eV": -3.12, "lower_mark_eV": -6.0, "upper_mark_eV": -0.7}}, "states_at_the_fermi_level_per_eV_per_atom": 0.65, "mean_states_per_eV_per_atom_in_ranges_from_the_fermi_level": {"−1.5 to 0 eV": 0.91, "−0.3 to 0 eV": 0.68, "0 to 0.3 eV": 0.55, "0 to 1.5 eV": 0.4}, "shares_at_the_fermi_level_percent": {"Ni 3d": 43, "La 5d": 22, "Ge 4p": 20, "Sn 5p": 4, "La 4f": 3, "Ge 4s": 2, "Sn 5s": 1, "the rest": 5}, "states_at_the_fermi_level_per_eV_per_atom_of_its_element": {"La 5d": 0.72, "La 4f": 0.088, "Ni 3d": 0.69, "Sn 5s": 0.051, "Sn 5p": 0.29, "Ge 4s": 0.039, "Ge 4p": 0.44}}, "structure": {"cell": {"a": 4.247, "c": 9.886}, "sites": [["La", "2g", 0, 0.5, 0.2382], ["Ni", "1a", 0, 0, 0], ["Ni", "1b", 0.5, 0.5, 0], ["Ni", "2g", 0, 0.5, 0.637], ["Sn", "1c", 0.5, 0.5, 0.5], ["Ge", "1d", 0, 0, 0.5], ["Ge", "2g", 0, 0.5, 0.8808]], "relaxed_in": "r²SCAN", "starting_structure": "a calculated one from the Alexandria database"}, "ground_state": {"method": "r²SCAN", "program": "our DFT code", "energy_above_hull_meV_per_atom": 16, "magnetic_order": "none"}, "notes_on_the_results": {"notes": ["Within 1.5 eV of the Fermi level the density of states, per eV and atom and averaged over about 0.1 eV, is highest (2.27) at the lower end of that range. Within 1.5 eV of the Fermi level it is lowest (0.20) at +1.40 eV."]}, "run_times": {"this_property": ["Our DFT code, r²SCAN single point with density of states (10 atoms, 324 k-points, 1,792-point k-mesh for the density of states): 39 s on 16 vCPUs (AMD EPYC)."]}}